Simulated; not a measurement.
{"subject": "Diffusion of one Cu adatom on one layer of pseudomorphic Ru on Rh(111)", "series": ["Adatoms on one layer of pseudomorphic Ru on Rh(111), in which the adatom changes", "Cu adatoms on Rh(111), with a pseudomorphic cap beneath them, in which the cap changes"], "substrate": "The cell has Rh₄₈Ru₁₆ and one adatom, in 10.69 × 10.69 Å at 60°, and is 22.1 Å high. It was cut from the fcc crystal (a = 3.780 Å in PBEsol), with close-packed rows along x, and its lowest 32 atoms are held. The added element's arrangement is a chosen model, begun on the sites that continue the metal's own stacking, and wasn't compared with others, such as mixed, clustered or misfitted ones. The clean slab was relaxed in each semilocal method, also from one random shake, which found nothing lower by over 0.02 eV. No other reconstruction was tried, whatever the real face does.", "method": {"PBEsol": "Plane-wave PAW in the DFT code, with a cutoff of 420 eV (the middle of a smooth one), 3 × 3 k-points centred on Γ, Gaussian smearing of 0.15 eV extrapolated to zero, and a dipole correction. Sites and saddles were run without spin, unless a test of each found a lower magnetic state. Each site and saddle is converged to 0.03 eV/Å on DFT's own forces, and each saddle's DFT curvature along its path is negative or nearly zero, unless a doubt says otherwise. Forces had an SCF tolerance of 1e-6 eV an atom, which is looser than the default. Each energy had the default, and the program's search for lower electronic states. In a magnetic slab that search keeps the order of the slab's moments.", "r²SCAN+rVV10": "Converged in the same way at its own lattice constant (+0.2%), with a cutoff of 450 eV. Its points began at PBEsol's, and it had no search of its own for other sites or paths.", "RPBE": "Converged in the same way at its own lattice constant (+1.9%), with a cutoff of 420 eV. Its points began at PBEsol's, and it had no search of its own for other sites or paths.", "search": "The learned potential PET-MAD-S v1.6.0, corrected to this case's 12 PBEsol points, proposed the structures. From 6 unlike places it found 2 sites and traced 1 path between sites, and 4 exchanges with one surface atom, of which DFT followed the lowest if it came within about 0.6 eV of the hops. Every energy here is DFT's, but which sites a saddle joins, and the stability of each point in other directions, rest on that corrected potential. An exchange that DFT didn't follow can still end far below the adatom's lowest site.", "left_out": "The energies have no zero-point or thermal part, and no spin–orbit coupling. The cell is neutral, and the surface has no defects but those named."}, "known_errors": ["No measurement on a strained, capped, alloyed or partly covered metal was compared. Against 87 measured barriers on flat faces, mostly of metals, r²SCAN+rVV10's median error is 26% (0.08 eV), more often too high than too low, which misses our mark of 20%. Between cases that share an adatom or a substrate and differ by over 0.1 eV, it has the right order in 169 of 186 pairs, with a mean error of 47% of the mean difference. The measurements have errors too, and those of different laboratories sometimes differ severalfold. On the 67 that all three have, the median errors are 25% in r²SCAN+rVV10, 26% in PBEsol and 19% in RPBE.", "Against 26 measured adsorption energies of metal atoms, nearly all on metals, r²SCAN+rVV10's median error is 26% (0.53 eV; always guessing the measured median gives 15%), and it binds too strongly in 21. That misses our mark of 10%.", "A harder search from other starts, begun on another potential, was made for 24 random cases of this sort. It changed none of 31 barriers by over 0.03 eV, and 2 more had a value in only one of the searches. Rearranged structures are only met by chance, and it met one over 0.1 eV below the usual search's lowest in 1 of those cases. In one its lowest site was 1.6 eV (20%) higher.", "In 15 random cases on flat metals, two more layers with a finer k-mesh and more vacuum changed barriers by a mean of 0.01 eV (2% of their mean size) and at most 0.03 eV, and adsorption energies by a mean of 0.04 eV (1% or less of their mean size) and at most 0.14 eV. In 1 case the larger cell gave no barrier. In one more the two cells' lowest sites were unlike structures, 2.8 eV apart.", "In 11 random cases on flat metals, a wider cell changed barriers by a mean of 0.01 eV (3% of their mean size) and at most 0.07 eV, and adsorption energies by a mean of 0.04 eV (1% of their mean size) and at most 0.11 eV. In one more the two cells' lowest sites were unlike structures, 1.1 eV apart."], "meanings": "An adsorption energy is from the clean slab and the free atom, and is negative where the atom binds. A barrier for hopping is the highest saddle on the lowest route that was found from the adatom's lowest site to a copy of it, less that site's energy. A structure counts as rearranged, and not as a site, if an atom of the slab has left its place, or if the adatom lies over 2 Å below where it would touch the slab from above (by covalent radii).", "doubts": ["Some of these results are doubtful; see the notes after them."], "energies_eV": {"barrier for hopping, in the easiest direction": {"PBEsol": 0.122, "r²SCAN+rVV10": 0.12, "RPBE": 0.099}, "adsorption energy": {"PBEsol": -3.673, "r²SCAN+rVV10": -3.706, "RPBE": -2.843}}, "agreement_between_methods": ["The barrier for hopping spans 0.023 eV among these 3 methods, or 20% of their mean size.", "The adsorption energy spans 0.863 eV among these 3 methods, or 25% of their mean size.", "They agree on the sign of each energy that more than one of them gives."], "rates_per_second": {"about": "At 25, 100, 250 and 400 °C, for crossing one copy of that saddle from the site that its barrier counts from, by transition-state theory with no tunnelling or recrossing. Every method takes PBEsol's prefactors, which treat the adatom alone, on a held slab, as a quantum harmonic oscillator. The prefactors haven't been checked against measurements, and an error of 0.1 eV in a barrier changes a rate 49-fold at 25 °C and 5.6-fold at 400 °C.", "hopping, in the easiest direction": {"prefactor": "2.1e12, 2.1e12, 2.1e12, 2.1e12 (from vibrations of 2.8, 2.8 and 5.8 THz at the site, and 3.6 and 5.9 THz across the saddle)", "note": "The barrier is under 3 kT from 250 °C in PBEsol, r²SCAN+rVV10 and RPBE. The motion is then no longer by separate hops, and the rate is only a scale.", "PBEsol": "1.8e10, 4.8e10, 1.4e11, 2.6e11", "r²SCAN+rVV10": "2.0e10, 5.1e10, 1.5e11, 2.7e11", "RPBE": "4.5e10, 9.7e10, 2.4e11, 3.8e11", "fastest_over_slowest": "2.4, 2, 1.7, 1.5"}}, "routes_in_PBEsol": {"barrier for hopping, in the easiest direction": "Routes of this height span the whole plane. On the corrected potential one of them has 2 moves, of 1.5 and 1.5 Å, and advances by (-1.3, 2.3) Å."}, "sites_and_saddles_in_PBEsol": {"lowest site": {"place": "an hcp hollow (above an atom of the second layer)", "nearest_neighbours_A": "3 Ru at 2.47", "height_over_the_clean_slab's_outermost_atom_A": 1.88, "most_displaced_atom_of_the_slab": "Ru, by 0.09 Å", "adatom's_Bader_charge_e": 0.09, "adatom's_Hirshfeld_moment_muB": 0.0, "change_in_the_work_function_eV": -0.38, "atoms_around_the_adatom_A": "Cu 0.00 0.00 0.00; Ru 1.41 0.82 -1.86; Ru 0.00 -1.63 -1.86; Ru -1.41 0.82 -1.86; Ru 2.67 -1.54 -1.87; Ru -2.68 -1.54 -1.87; Ru 0.00 3.09 -1.87; Rh 0.00 0.00 -3.94"}, "saddle of the hop": {"energy_over_the_lowest_site_eV": 0.122, "place": "a bridge", "nearest_neighbours_A": "2 Ru at 2.41", "height_over_the_clean_slab's_outermost_atom_A": 1.93, "most_displaced_atom_of_the_slab": "Ru, by 0.10 Å", "adatom's_Bader_charge_e": 0.1, "adatom's_Hirshfeld_moment_muB": 0.0, "change_in_the_work_function_eV": -0.42, "adatom's_rough_share_of_the_motion_along_the_path": 0.99, "atoms_around_the_adatom_A": "Cu 0.00 0.00 0.00; Ru 1.43 -0.01 -1.93; Ru -1.43 -0.01 -1.93; Ru 0.00 2.29 -1.90; Ru 0.00 -2.32 -1.90; Ru 2.68 2.31 -1.93; Ru -2.68 2.31 -1.93; Ru 2.68 -2.34 -1.93; Ru -2.68 -2.34 -1.93; Rh 0.00 -0.79 -4.01"}, "other site 1": {"energy_over_the_lowest_site_eV": 0.017, "place": "an fcc hollow (above no atom of the second layer)", "nearest_neighbours_A": "3 Ru at 2.49", "height_over_the_clean_slab's_outermost_atom_A": 1.91, "most_displaced_atom_of_the_slab": "Ru, by 0.07 Å", "adatom's_Bader_charge_e": 0.09, "adatom's_Hirshfeld_moment_muB": 0.0, "change_in_the_work_function_eV": -0.41, "atoms_around_the_adatom_A": "Cu 0.00 0.00 0.00; Ru 0.00 1.61 -1.90; Ru 1.39 -0.80 -1.90; Ru -1.39 -0.80 -1.90; Ru 2.67 1.54 -1.90; Ru -2.67 1.54 -1.90; Ru 0.00 -3.09 -1.90"}}, "clean_surface": {"work_function_eV": {"PBEsol": 5.34, "r²SCAN+rVV10": 5.33, "RPBE": 5.01}, "top_layer's_d_band_centre_from_the_Fermi_level_eV": {"PBEsol": {"Ru": -1.47}}, "largest_Hirshfeld_moment_of_an_atom_muB": {"PBEsol": 0.0, "r²SCAN+rVV10": 0.3, "RPBE": 0.0}}, "free_atom": {"moment_muB": {"PBEsol": 1.0, "r²SCAN+rVV10": 1.0, "RPBE": 1.0}}, "notes_on_the_results": {"doubts": ["For the saddle of the hop and other site 1, the program warned in r²SCAN+rVV10 that it couldn't confirm the electronic state as the lowest.", "The clean slab is magnetic in r²SCAN+rVV10 (up to 0.30 μB on an atom), but not in PBEsol and RPBE. That magnetism may be an error of the functional, which its values then carry."]}, "run_times": ["r²SCAN+rVV10 relaxation of a bulk metal in the DFT code (1 atoms): 9 s on 8 vCPUs (AMD EPYC).", "r²SCAN+rVV10 relaxation of a clean slab (64 atoms): 1,303 s on 16 vCPUs (AMD EPYC).", "PBEsol relaxation of a bulk metal in the DFT code (1 atoms): 8 s on 8 vCPUs (AMD EPYC).", "PBEsol relaxation of a clean slab, 2 runs (64 atoms): 93 to 196 s each on 16 vCPUs (AMD EPYC).", "search for sites and paths on the learned potential PET-MAD-S v1.6.0 (65 atoms): 117 s on 8 vCPUs (AMD EPYC).", "PBEsol single points that steer the search in the DFT code, 2 runs (65 atoms): 42 to 174 s each on 16 vCPUs (Intel Xeon 6975P-C).", "search for sites and paths on the learned potential PET-MAD-S v1.6.0, corrected to the DFT points so far, 2 runs (65 atoms): 166 to 276 s each on 8 vCPUs (AMD EPYC).", "PBEsol points that settle a minimum, and its search for lower states, in the DFT code, 2 runs (65 atoms): 759 to 1,298 s each on 16 vCPUs (Intel Xeon).", "PBEsol points that settle a saddle, and its search for lower states, in the DFT code (65 atoms): 368 s on 16 vCPUs (Intel Xeon).", "PBEsol single point of a clean slab, with the search for lower states, in the DFT code (64 atoms): 191 s on 16 vCPUs (AMD EPYC).", "PBEsol states of a free atom in the DFT code (1 atoms): 11 s on 8 vCPUs (AMD EPYC).", "PBEsol single points for the adatom's vibrations in the DFT code, 2 runs (65 atoms): 104 to 245 s each on 16 vCPUs (AMD EPYC 9R45, Intel Xeon).", "r²SCAN+rVV10 single point of a clean slab, with the search for lower states, in the DFT code (64 atoms): 303 s on 16 vCPUs (AMD EPYC).", "r²SCAN+rVV10 states of a free atom in the DFT code (1 atoms): 31 s on 8 vCPUs (AMD EPYC).", "r²SCAN+rVV10 points that settle a minimum, and its search for lower states, in the DFT code, 2 runs (65 atoms): 511 to 862 s each on 16 vCPUs (Intel Xeon).", "r²SCAN+rVV10 points that settle a saddle, and its search for lower states, in the DFT code (65 atoms): 1,193 s on 16 vCPUs (AMD EPYC 9755).", "RPBE relaxation of a bulk metal in the DFT code (1 atoms): 8 s on 8 vCPUs (AMD EPYC).", "RPBE relaxation of a clean slab, 2 runs (64 atoms): 73 to 371 s each on 16 vCPUs (AMD EPYC).", "RPBE single point of a clean slab, with the search for lower states, in the DFT code (64 atoms): 438 s on 16 vCPUs (AMD EPYC).", "RPBE states of a free atom in the DFT code (1 atoms): 11 s on 8 vCPUs (AMD EPYC).", "RPBE points that settle a minimum, and its search for lower states, in the DFT code, 2 runs (65 atoms): 565 to 929 s each on 16 vCPUs (AMD EPYC, Intel Xeon).", "RPBE points that settle a saddle, and its search for lower states, in the DFT code (65 atoms): 2,032 s on 16 vCPUs (Intel Xeon)."]}